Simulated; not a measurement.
{"formula": "ZnTe", "space_group": "F-43m", "property": "dielectric response", "method": {"name": "r²SCAN perturbation theory for the field, and r²SCAN+rVV10 finite displacements for the vibrations, at 0 K", "program": "dft", "known_error": "In our tests against measurements, in r²SCAN, electronic permittivities of main-group and closed-shell compounds were typically 4% too high (65 crystals), and static ones under 20 were 4% off (85, mostly measured at room temperature)."}, "notes": ["The indices and the reflectance, at normal incidence, hold well below the gap and above the vibrations, and the polarisability is by Clausius and Mossotti's relation.", "The listed frequencies are harmonic, at Γ and transverse, with each degenerate set given once. Stability away from Γ wasn't calculated.", "The static permittivity is for a cell that keeps its shape, so it leaves out any part from a piezoelectric strain.", "The values leave out spin–orbit coupling.", "The remaining notes are on the crystal's structure and ground state.", "The gap in r²SCAN+rVV10 is typically 20 to 30% too narrow, by our tests.", "With spin–orbit coupling a gap in r²SCAN+rVV10 is usually too narrow, so it needn't be nearer the real one than the gap without."], "values": {"static_permittivity": 10.3, "electronic_permittivity": 7.83, "ionic_permittivity": 2.48, "refractive_index": 2.8, "principal_refractive_indices": [2.798, 2.798, 2.798], "birefringence": 0.0, "reflectance_below_the_gap": 0.224, "electronic_polarisability_Å3_per_formula_unit": 9.33, "static_permittivity_tensor": [[10.3, 0, 0], [0, 10.3, 0], [0, 0, 10.3]], "electronic_permittivity_tensor": [[7.83, 0, 0], [0, 7.83, 0], [0, 0, 7.83]], "born_charges_e": [{"site": "Zn", "mean": 2.0}, {"site": "Te", "mean": -2.0}], "infrared_active_frequencies_cm-1": [181], "permittivity_that_each_adds": [2.48], "other_optical_frequencies_cm-1": [], "highest_polar_longitudinal_frequency_cm-1": 207}, "measured": ["The measured highest zone-centre phonon that isn't an LO mode is 177 cm⁻¹, at room temperature, by inelastic neutron scattering, on a composite of 16 twinned crystals (Vagelatos et al., The Journal of Chemical Physics, 1974).", "The measured static permittivity is 10.1, at 300 K (quoted by Li, Journal of Physical and Chemical Reference Data, 1984).", "The measured electronic permittivity is 7.28, at 300 K, from the refractive index (quoted by Li, Journal of Physical and Chemical Reference Data, 1984).", "The measured refractive index is 2.719, for light of 2,000 nm, at 293 K, by a fit to measured indices (assessed by Li, Journal of Physical and Chemical Reference Data, 1984).", "A measured frequency includes anharmonicity, which a harmonic one leaves out, and a mode that the measurement doesn't see can lie higher.", "A static permittivity can change greatly with temperature where a phonon is soft.", "An index that is measured with visible or near-infrared light lies above its long-wavelength limit, and the more so the nearer the light is to the gap.", "Measured: electronic permittivity 7.28 (300 K).", "Measured: electronic permittivity 7.28 (sphalerite).", "Measured: highest zone-centre phonon 177 cm⁻¹ (zinc blende, single crystal, 300 K, off-resonance Raman).", "Measured: highest zone-centre phonon 176.8 cm⁻¹ (inelastic neutron scattering at room temperature).", "Measured: refractive index 3.1 (single crystal, at 590 nm).", "Measured: static permittivity 9.7.", "Measured: static permittivity 10.4 (zincblende).", "Measured: static permittivity 10.1 (300 K).", "Measured: zone-centre LO phonon 200 cm⁻¹.", "Measured: zone-centre LO phonon 25.5 meV (300 K).", "Measured: zone-centre LO phonon 206 cm⁻¹ (zincblende, single crystal, 298 K, Raman scattering)."], "structure": {"cell": {"a": 6.082}, "sites": [["Zn", "4a", 0, 0, 0], ["Te", "4c", 0.25, 0.25, 0.25]], "relaxed_in": "r²SCAN+rVV10", "starting_structure": "a calculated one from the Materials Project"}, "ground_state": {"method": "r²SCAN+rVV10", "program": "dft", "energy_above_hull_meV_per_atom": 0, "magnetic_order": "none"}, "notes_on_the_results": {"notes": ["The ions' part of the static permittivity comes from the vibration at 181 cm⁻¹, whose kinetic energy is 66% Zn and 34% Te.", "The remaining notes are on the crystal's structure and ground state.", "The crystal's relaxation began in space group P3_1 with 6 atoms in the primitive cell, and ended within 0.03 Å of the higher symmetry of space group F-43m."]}, "run_times": {"this_property": ["r²SCAN+rVV10 finite-difference Γ-point phonons with their ground state (2 atoms, 7×7×7 k-mesh): 87 s on 4 vCPUs (AMD EPYC).", "r²SCAN DFPT permittivity and Born charges with their ground state (2 atoms, 7×7×7 k-mesh, 8×8×8 k-mesh for the field's response in a reduced basis): 71 s on 4 vCPUs (AMD EPYC).", "Together these used 11 vCPU-minutes."]}}